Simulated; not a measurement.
{"property": "adsorption energy", "adsorbate": "Cl", "adsorbate_name": "chlorine atom", "adsorbate_formula": "Cl", "surface": "a free monolayer of MoSe₂", "series": ["Adsorption of single atoms on a free monolayer of MoSe₂, changing the element", "Adsorption of Cl on layered materials, changing the material"], "definition": "The energy of the slab with one adsorbate, less those of the relaxed clean slab and the free adsorbate, so that a negative one means binding. It has no zero-point, thermal or spin–orbit term.", "method": "Plane-wave PAW DFT, with a dipole correction and Gaussian smearing of 0.01 eV, extrapolated to none. r²SCAN+rVV10 relaxed the slabs at a cutoff of 570 eV with a shifted 2×2 mesh. rev-vdW-DF2, RPBE-D3, HSE06-D3 and ωB97M-V are self-consistent single points on those structures, at 510 eV (570 for ωB97M-V). D3 is the dftd3 library's, with zero damping for RPBE and Becke–Johnson damping for HSE06. The free adsorbate is in a box, at Γ. The DFT code's cutoffs are the middle of a smooth edge, and its single points have its search for lower electronic states. Its runs with the adsorbate are spin-polarised, with the total moment held.", "slab": "The sheet has the bulk crystal's lattice, and one atom is held so that it can't drift. Its cell has 32 Se and 16 Mo, and one adsorbate on one side, which is 0.66 per nm².", "search": "The learned potential PET-MAD with D3 proposed poses from 64 starts and 8 further moves. DFT took a few steps in 4 trials, and went on to relax 3. The search didn't look for reactions with the surface or for sites beneath it, which may lie lower. Starts were put in contact, so a barrier may lie between the gas and a structure here.", "known_errors": "Against 9 measured energies of hydrocarbons, N₂ and CO on graphite or graphene, r²SCAN+rVV10 passed our check. It missed them by 0.01 eV on average (3% of their mean), and changes between like cases by 0.02 eV (7%). The other methods' errors in the energies were 6% in rev-vdW-DF2 and 6% in RPBE-D3. None of those adsorbates had Cl, so this case counts as unchecked. In 76 adsorptions of molecules on silicon and, less often, its oxide and nitride, mostly weak ones, the mean differences from our values corrected to CCSD(T) were 8% (0.05 eV) for r²SCAN+rVV10, 10% for rev-vdW-DF2, 12% for ωB97M-V, 15% for RPBE-D3 and 17% for HSE06-D3. In 70 random cases, two searches that were at least as thorough as this one differed by over 0.05 eV in five (by up to 1.2 eV, or about 50%), and in a sixth only one of them found a minimum with the molecule whole. So a lower structure is missed in a few per cent or more. In 25 cases, 1.3 to 2 times the area moved the energy by 0.02 eV on average (1%), and 0.19 at most. In 27 cases on nine crystalline faces, a slab half as thick again moved it by 0.01 eV on average (1%) and 0.08 at most, but on rutile TiO₂(110) the thickness moved it by up to 0.3 eV (12%).", "adsorption_energy_eV": {"r²SCAN+rVV10": -1.01, "rev-vdW-DF2": -1.15, "RPBE-D3": -1.06, "HSE06-D3": -0.99, "ωB97M-V": -0.64}, "the_same_from_half_of_Cl2_eV": {"r²SCAN+rVV10": 0.3, "rev-vdW-DF2": 0.27, "RPBE-D3": 0.24, "HSE06-D3": 0.33, "ωB97M-V": 0.61}, "in_r²SCAN+rVV10": {"geometry": {"about": "A bond here is a distance within 0.4 Å of the sum of two covalent radii, or 0.3 Å with H.", "binding": "It is bonded to 1 Se of the surface.", "bonds_to_the_surface": {"adsorbate Cl to surface Se (which had bonds to 3 Mo)": {"ang": [2.53], "bond_index_ICOBI": [0.4]}}, "height_of_its_lowest_Cl_over_the_outermost_Se_ang": 2.41, "largest_move_in_the_slab_but_for_H_ang": {"Se": 0.06}, "shortest_distance_to_its_periodic_images_ang": 13.22}, "parts_of_the_energy_eV": {"straining_the_slab": 0.02, "joining_the_two_in_those_shapes": -1.03}, "rVV10's_term_within_the_whole_eV": -0.12, "bader_charges_e": {"net_on_the_adsorbate's_atoms": -0.39, "at_its_closest_bonds_before_and_after": {"surface Se (which had bonds to 3 Mo)": [-0.54, -0.32]}}, "shift_of_the_vacuum_level_on_adsorption_eV": 0.48, "moments_muB": {"free_adsorbate": 1.0, "clean_slab": 0.0, "slab_with_the_adsorbate": 1.0, "of_which_on_the_adsorbate_by_hirshfeld": 0.44, "largest_on_an_atom_of_the_slab": {"Se": 0.2}}, "vibrations": {"about": "Harmonic and unscaled. The slab is fixed but for atoms bonded to the adsorbate (unless 6.5 or more times as heavy as their partner), so some modes are partly the slab's. The zero-point change is with all of it fixed. The adsorbed list has only modes with over 12% of their kinetic energy on the adsorbate. Modes against the surface are rough, and those under 100 cm⁻¹ aren't listed.", "adsorbed_per_cm": [244], "change_of_zero_point_energy_on_adsorption_eV": 0.01}, "structure": {"about": "In Å, from the slab's nearest atom, with z along the outward normal.", "cell_ang": [[13.222, 0.0, 0.0], [-6.611, 11.45, 0.0], [0.0, 0.0, 20.0]], "adsorbate": ["Cl -0.01 0.58 2.47"], "nearest_atoms_of_the_slab": ["Se 0.00 0.00 0.00", "Se -1.66 2.86 0.06", "Se 1.66 2.86 0.07", "Se -3.31 -0.01 0.07", "Se 3.31 -0.01 0.07", "Mo -1.67 0.96 -1.60", "Mo 1.67 0.96 -1.60", "Se -1.66 -2.88 0.06", "Se 1.66 -2.88 0.06", "Mo 0.00 -1.94 -1.60"]}}, "orbital_levels_from_the_vacuum_eV": {"about": "A thin slab's edges differ from a thick crystal's, and may be those of either face. An empty level within 1.2 eV of the vacuum is left out.", "r²SCAN+rVV10": {"clean_slab_over_the_whole_zone": {"highest_filled": -5.58, "lowest_empty": -4.02}, "free_adsorbate": {"highest_filled": -8.41, "lowest_empty": -7.13}, "with_the_adsorbate_on_the_mesh": {"highest_filled": -6.04, "lowest_empty": -5.37, "shares_of_those_on_the_adsorbate": [0.21, 0.37]}}, "HSE06": {"clean_slab_over_the_whole_zone": {"highest_filled": -5.73, "lowest_empty": -3.82}, "free_adsorbate": {"highest_filled": -9.18, "lowest_empty": -6.64}, "with_the_adsorbate_on_the_mesh": {"highest_filled": -6.23, "lowest_empty": -5.1, "shares_of_those_on_the_adsorbate": [0.0, 0.39]}}}, "runs_below": "They are those on the slab with its adsorbate, and any that ran out of memory. The references' had like inputs, and are left out with their warnings. The first steps were stopped after six on purpose, which the DFT code can call a failure.", "run_times": ["search for poses with the learned potential PET-MAD-S 1.6.0 and D3 (49 atoms): 134 s on 16 vCPUs (Intel Xeon).", "r²SCAN+rVV10 first steps from several poses in the DFT code (49 atoms): 1,485 s on 8 vCPUs (AMD EPYC).", "r²SCAN+rVV10 relaxation, 2 runs (49 atoms): 281 to 715 s each on 8 vCPUs (AMD EPYC).", "r²SCAN+rVV10 forces at displaced structures, for vibrations, in the DFT code (49 atoms): 1,745 s on 8 vCPUs (AMD EPYC).", "r²SCAN+rVV10 single point (49 atoms): 766 s on 8 vCPUs (AMD EPYC).", "rev-vdW-DF2 and RPBE single points (49 atoms): 687 s on 8 vCPUs (AMD EPYC).", "HSE06 single point (49 atoms): 32 s on one H200.", "ωB97M-V single point (49 atoms): 139 s on one H200."]}